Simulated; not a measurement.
{"formula": "SrAg2F8", "space_group": "I422", "property": "band gap under pressure", "method": {"name": "r²SCAN, from cells of slightly less and more volume with the shape and atoms relaxed, at 0 K", "program": "dft", "known_error": "In our tests of r²SCAN on nine mostly stiff crystals without moments, the gap's dE/d ln V was on average 1.0 eV from the measured one and its dE/dP 7 meV per GPa, though a soft crystal's error per GPa can be many times that."}, "notes": ["The remaining notes are on the crystal's structure and ground state.", "In our tests on oxides and fluorides of Cu or Ag that is beyond divalent, the gap in r²SCAN was typically 45 to 65% narrower than HSE06's, which may itself be too wide."], "caution": "Some of these results are doubtful; see the notes after them.", "values": {"gap_slope_with_pressure_meV_per_GPa": -35.7, "gap_slope_with_log_volume_eV": 1.14, "least_direct_gap_slope_with_log_volume_eV": 0.75, "hydrostatic_bulk_modulus_GPa": 31.9}, "structure": {"cell": {"a": 5.582, "c": 11.26}, "sites": [["Ag", "4d", 0, 0.5, 0.25], ["Sr", "2a", 0, 0, 0], ["F", "16k", 0.1703, 0.3194, 0.8684]], "relaxed_in": "r²SCAN", "starting_structure": "a calculated one, made by putting other elements into a structure from the Materials Project or the Crystallography Open Database and relaxing it with the learned potential PET-OMat"}, "ground_state": {"method": "r²SCAN", "program": "dft", "energy_above_hull_meV_per_atom": 0, "band_gap_eV": 1.98, "magnetic_order": "none"}, "notes_on_the_results": {"notes": ["With 2% less and more volume (steps of 0.02 in ln V), and the shape and atoms relaxed, the pressure changes by +0.67 and −0.60 GPa, which is a bulk modulus of 31.9 GPa. Each 1% of volume changes a by 0.42% and c by 0.17%.", "The r²SCAN gap changes by −24 meV when squeezed and by +22 meV when stretched, so dE/d ln V is 1.14 eV and dE/dP is −35.7 meV per GPa.", "The least direct gap changes by −16 meV when squeezed and by +14 meV when stretched, so its dE/d ln V is 0.75 eV and its dE/dP is −23.4 meV per GPa.", "A slope of under 1 eV in the volume is within the method's error, so even its sign is unsure."]}, "run_times": {"this_property": ["r²SCAN relaxation in a fixed cell, 5 runs (11 atoms, 245 k-points): from 7 s (1 step) to 16 s (3 steps) on 16 vCPUs (AMD EPYC), summing to 51 s.", "r²SCAN single point with band energies, 3 runs (11 atoms, 75 k-points): from 14 s (bands at 42 k-points) to 14 s (bands at 38 k-points) on 4 vCPUs (AMD EPYC), summing to 42 s.", "Together these used 16 vCPU-minutes."]}}